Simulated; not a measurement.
{"formula": "Cu2HgSnSe2S2", "space_group": "C2", "property": "a calculation that gave no result", "of": {"calculation": "a core-hole calculation", "settings": {"element": "Cu", "functional": "hse06"}}, "method": {"name": "a core-hole calculation in HSE06, for the crystal as relaxed in r²SCAN", "program": "dft"}, "notes": ["The remaining notes are on the crystal's structure and ground state.", "r²SCAN puts Cu's and Ag's filled d levels too high, so such a compound's gap is typically 0.6 to 1.1 eV too narrow, and can close."], "structure": {"cell": {"a": 12.547, "b": 5.716, "c": 5.73, "beta": 116.69}, "sites": [["Cu", "4c", 0.2502, 0, 0.2793], ["Hg", "2a", 0, 0.4961, 0], ["Sn", "2b", 0, 0.0124, 0.5], ["Se", "4c", 0.1445, 0.7621, 0.8853], ["S", "4c", 0.1389, 0.2444, 0.3974]], "relaxed_in": "r²SCAN", "starting_structure": "a calculated one from the Open Quantum Materials Database"}, "ground_state": {"method": "r²SCAN", "program": "dft", "energy_above_hull_meV_per_atom": 20, "magnetic_order": "none"}, "notes_on_the_results": {"notes": ["The DFT code gave no binding energy for this hole."]}, "run_times": {"this_calculation": ["HSE06 single point (8 atoms, 162 k-points): 61 s on 16 vCPUs (Intel Xeon).", "HSE06 ΔSCF core-level binding energy from a ground state and a spin-polarised core-hole run (48 atoms, 3×3×3 k-mesh): 2.7 h on 32 vCPUs (Intel Xeon).", "Together these used 85 vCPU-hours."]}}